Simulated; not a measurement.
{"formula": "Sc4C2ON", "space_group": "I-4m2", "property": "electric field gradients and quadrupole couplings", "method": {"name": "r²SCAN", "program": "dft", "known_error": "In our tests on 74 crystals, 83 quadrupole couplings of various elements lay typically 10% from the measured ones, and within 25% four times in five, though small ones can be far off."}, "notes": ["The gradients are for atoms at rest. Vzz is the tensor's principal value of largest size. A coupling is the size of eQVzz/h, for the isotope's tabulated quadrupole moment Q (Stone, IAEA, INDC(NDS)-0833, 2021). A site's number counts its element's sites in the structure's order."], "caution": "Some of these results are doubtful; see the notes after them.", "structure": {"cell": {"a": 4.566, "c": 9.166}, "sites": [["Sc", "4e", 0, 0, 0.2504], ["Sc", "4f", 0, 0.5, 0.5052], ["C", "2a", 0, 0, 0], ["C", "2c", 0, 0.5, 0.25], ["O", "2b", 0, 0, 0.5], ["N", "2d", 0, 0.5, 0.75]], "relaxed_in": "r²SCAN", "starting_structure": "a calculated one from the Alexandria database"}, "values": {"sites": {"Sc1": {"Vzz_1e21_V_per_m2": -1.95, "asymmetry": 0.88, "Vzz_axis": "at right angles to c (towards a neighbouring C)", "isotope": "45Sc", "quadrupole_coupling_size_MHz": 10.4, "highest_NQR_line_MHz": 2.04}, "Sc2": {"Vzz_1e21_V_per_m2": 6.24, "asymmetry": 0.23, "Vzz_axis": "at right angles to c (towards a neighbouring O)", "isotope": "45Sc", "quadrupole_coupling_size_MHz": 33.2, "highest_NQR_line_MHz": 7.07}, "C1": {"Vzz_1e21_V_per_m2": -0.09, "asymmetry": 0.0}, "C2": {"Vzz_1e21_V_per_m2": -0.19, "asymmetry": 0.0}, "O": {"Vzz_1e21_V_per_m2": -0.06, "asymmetry": 0.0, "isotope": "17O", "quadrupole_coupling_size_MHz": 0.039, "highest_NQR_line_MHz": 0.012}, "N": {"Vzz_1e21_V_per_m2": -0.17, "asymmetry": 0.0, "isotope": "14N", "quadrupole_coupling_size_MHz": 0.084, "highest_NQR_line_MHz": 0.063}}}, "ground_state": {"method": "r²SCAN", "program": "dft", "energy_above_hull_meV_per_atom": 89, "magnetic_order": "none"}, "notes_on_the_results": {"notes": ["At C1, C2, O and N, a coarser mesh of k-points may change the gradient by up to a quarter, or by 0.04 × 10²¹ V/m² where it is small.", "Where the asymmetry is near 1, Vzz's sign and axis say little."]}, "run_times": {"this_property": ["r²SCAN single point with electric field gradients (8 atoms, 3,888 k-points): 19 s on 16 vCPUs (Intel Xeon).", "r²SCAN single point with electric field gradients (8 atoms, 2,025 k-points): 49 s on 4 vCPUs (Intel Xeon).", "Together these used 8.3 vCPU-minutes."]}}